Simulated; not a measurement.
{"formula": "Sr2SnBiAs", "space_group": "P2_1/m", "property": "spin–orbit splittings at the band edges", "method": {"name": "r²SCAN with spin–orbit coupling", "program": "dft", "known_error": "In our tests on 11 semiconductors with no atom heavier than tellurium, r²SCAN's split-off energies were typically 5% under the measured ones (in Carrier and Wei, arXiv:cond-mat/0403409), while its gaps are usually too narrow, and its spin splittings have had only one test against measurement (Sakano et al., arXiv:1205.3005)."}, "notes": ["The bands, and so the gap, were made self-consistent with spin–orbit coupling, with no atom moved.", "The crystal has an inversion, which with time reversal keeps every level twofold, so no band's spins are split.", "Coordinates of k are in the reciprocal axes of the conventional cell.", "The remaining notes are on the crystal's structure and ground state.", "The ground state's two gaps alone don't show whether spin–orbit coupling has inverted the bands.", "Without spin–orbit coupling, the gap in r²SCAN+rVV10 of a compound of Pb, Bi or Po can be far wider than the real one, as it is in PbTe and Bi₂Te₃.", "With spin–orbit coupling a gap in r²SCAN+rVV10 is usually too narrow, unless the bands are inverted, so it needn't be nearer the real one than the gap without."], "caution": "Some of these results are doubtful; see the notes after them.", "values": {"r²SCAN_gap_without_the_coupling_eV": 0.31, "r²SCAN_gap_with_the_coupling_eV": 0.14, "valence_top_at": "Γ", "conduction_bottom_at": "zone-boundary point k = (0.5, 0, 0)", "valence_spin_splitting_meV": 0, "valence_spin_splitting_coefficient_α_eV_Å": 0, "conduction_spin_splitting_meV": 0, "conduction_spin_splitting_coefficient_α_eV_Å": 0}, "structure": {"cell": {"a": 7.134, "b": 4.549, "c": 11.144, "beta": 105.68}, "sites": [["Sr", "2e", 0.1338, 0.25, 0.3718], ["Sr", "2e", 0.7739, 0.25, 0.0164], ["Sn", "2e", 0.3473, 0.25, 0.7788], ["Bi", "2e", 0.6383, 0.25, 0.3909], ["As", "2e", 0.9908, 0.25, 0.8195]], "relaxed_in": "r²SCAN+rVV10", "starting_structure": "a calculated one from the Alexandria database"}, "ground_state": {"method": "r²SCAN+rVV10", "program": "dft", "energy_above_hull_meV_per_atom": 54, "magnetic_order": "none"}, "notes_on_the_results": {"notes": ["In so narrow a gap the coupling may have inverted the bands, which this calculation doesn't check.", "Without the coupling, the valence edge at Γ has three levels within 656 meV. With it, the second pair of levels there lies 417 meV lower than the first, and the third 999 meV lower. The closest fit to one threefold level has a split-off energy of 647 meV. That doesn't count as a value, since levels so far apart may be unrelated, and fit by chance.", "Without the coupling, the conduction edge isn't a threefold level that lies clear of the other bands, so it gets no split-off energy."]}, "run_times": {"this_property": ["r²SCAN single point, 2 runs (10 atoms): 17 s (36 k-points) and 32 s (120 k-points) on 4 vCPUs (Intel Xeon).", "r²SCAN single point with band energies (10 atoms, 72 k-points, bands at 134 k-points): 20 s on 16 vCPUs (Intel Xeon).", "r²SCAN single point with band energies, 2 runs (10 atoms, 72 k-points): 27 s (bands at 11 k-points) and 35 s (bands at 32 k-points) on 4 vCPUs (Intel Xeon).", "r²SCAN+SOC single point with band energies (10 atoms, 48 k-points, with a search for the band edges over many further k-points): 20 s on 16 vCPUs (Intel Xeon).", "Together these used 18 vCPU-minutes."]}}